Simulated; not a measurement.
{"formula": "Ca3Zn2Sb4", "space_group": "C2/m", "property": "Mössbauer parameters", "of": {"nucleus": "121Sb"}, "method": {"name": "r²SCAN+rVV10", "program": "dft", "known_error": "In our tests its isomer shifts missed 16 measured ones by 0.5 mm/s on average, and its quadrupole couplings missed 83 measured ones of various elements, three of them Sb's, by 10% in the median."}, "notes": ["The parameters are for atoms at rest. Velocities are for the γ ray of 37.13 keV. The coupling is eQVzz, for the ground level's tabulated quadrupole moment Q of −543 mb (Stone, IAEA, INDC(NDS)-0833, 2021). A site's number counts its element's sites in the structure's order.", "The isomer shift is against InSb, from the density at the nucleus by a straight line that is fitted to the measured shifts of 16 sites. In our tests that line put InSb itself at +0.47 mm/s, and not at zero. How well it ranks similar crystals hasn't been tested.", "Spin–orbit coupling is left out, which can move the gradients at and beside Sb. In our tests it moved some heavy elements' by next to nothing, and Bi's in Bi₂Se₃ by over half."], "structure": {"cell": {"a": 16.344, "b": 4.442, "c": 7.147, "beta": 113.07}, "sites": [["Ca", "2a", 0, 0, 0], ["Ca", "4i", 0.1389, 0, 0.592], ["Zn", "4i", 0.3279, 0, 0.0231], ["Sb", "4i", 0.209, 0, 0.2153], ["Sb", "4i", 0.5008, 0, 0.6988]], "relaxed_in": "r²SCAN+rVV10", "starting_structure": "a calculated one from the Alexandria database"}, "values": {"sites": {"Sb1": {"isomer_shift_mm_per_s": 0.81, "quadrupole_coupling_mm_per_s": 4.77, "Vzz_1e21_V_per_m2": -10.9, "asymmetry": 0.38, "Vzz_axis": "at 73° to its shortest bond (to Zn)"}, "Sb2": {"isomer_shift_mm_per_s": 0.44, "quadrupole_coupling_mm_per_s": -15.46, "Vzz_1e21_V_per_m2": 35.3, "asymmetry": 0.48, "Vzz_axis": "along c (towards a neighbouring Sb)"}}, "mean_isomer_shift_mm_per_s": 0.62}, "ground_state": {"method": "r²SCAN+rVV10", "program": "dft", "energy_above_hull_meV_per_atom": 22, "magnetic_order": "none"}, "notes_on_the_results": {"notes": ["By Löwdin's projections, Sb1's valence shell holds 1.69 s and 4.33 p electrons, of which the p orbital along the axis of Vzz holds 1.48 electrons, and the two across it 1.42 each on average; Sb2's valence shell holds 1.62 s and 3.95 p electrons, of which the p orbital along the axis of Vzz holds 1.03 electrons, and the two across it 1.46 each on average. These counts move charge from anions to cations, so they compare only between sites with like neighbours, and to about 0.03 electron. In our tests such counts followed large changes of a gradient, but not always those of about 10%. In a few test crystals an s electron was worth about −19 mm/s of shift, and a p electron +1."]}, "run_times": {"this_property": ["r²SCAN+rVV10 single point with electric field gradients, 2 runs (9 atoms): 23 s (972 k-points) and 36 s (1,728 k-points) on 16 vCPUs (AMD EPYC).", "r²SCAN+rVV10 single point (9 atoms, 384 k-points): 19 s on 16 vCPUs (AMD EPYC).", "Together these used 21 vCPU-minutes."]}}